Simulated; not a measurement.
{"formula": "Ti2VO5", "space_group": "C2/c", "property": "band gap and magnetic moments under pressure", "method": {"name": "r²SCAN+U (U = 1.4 eV on Ti and 1 eV on V), from cells of slightly less and more volume with the shape and atoms relaxed, at 0 K", "program": "dft", "known_error": "In our tests of r²SCAN on nine mostly stiff crystals without moments, the gap's dE/d ln V was on average 1.0 eV from the measured one and its dE/dP 7 meV per GPa, though a soft crystal's error per GPa can be many times that, and those tests say nothing of a magnet's slopes."}, "notes": ["The remaining notes are on the crystal's structure and ground state.", "In our tests on oxides, the gap in r²SCAN with a U missed measured ones by 0.5 eV on average, and was about as often too wide as too narrow.", "r²SCAN+U can choose the wrong magnetic order, or give one to a crystal that really has none."], "values": {"gap_slope_with_pressure_meV_per_GPa": -11.3, "gap_slope_with_log_volume_eV": 2.12, "least_direct_gap_slope_with_log_volume_eV": 2.03, "log_moment_slope_with_log_volume": 0.34, "hydrostatic_bulk_modulus_GPa": 188}, "structure": {"cell": {"a": 10.082, "b": 5.119, "c": 7.095, "beta": 110.76}, "sites": [["Ti", "8f", 0.1321, 0.4853, 0.2159], ["V", "4a", 0, 0, 0], ["O", "4e", 0, 0.2132, 0.25], ["O", "8f", 0.0845, 0.3533, 0.9427], ["O", "8f", 0.1953, 0.1714, 0.6639]], "relaxed_in": "r²SCAN+U (U = 1.4 eV on Ti and 1 eV on V)", "starting_structure": "a calculated one from the Open Quantum Materials Database"}, "ground_state": {"method": "r²SCAN+U", "program": "dft", "energy_above_hull_meV_per_atom": 11, "band_gap_eV": 0.6, "magnetic_order": "antiferromagnetic"}, "notes_on_the_results": {"notes": ["With 2% less and more volume (steps of 0.02 in ln V), and the shape and atoms relaxed, in the same magnetic order, the pressure changes by +3.93 and −3.58 GPa, which is a bulk modulus of 188 GPa. Each 1% of volume changes a by 0.27%, b by 0.41% and c by 0.34%, and the angles too.", "The r²SCAN+U gap changes by −41 meV when squeezed and by +44 meV when stretched, so dE/d ln V is 2.12 eV and dE/dP is −11.3 meV per GPa.", "The least direct gap changes by −39 meV when squeezed and by +42 meV when stretched, so its dE/d ln V is 2.03 eV and its dE/dP is −10.8 meV per GPa.", "The integral of the spin density's size, which is 0.36 μB per atom, changes by −0.70% when squeezed and by +0.67% when stretched, so d ln m/d ln V is 0.34."]}, "run_times": {"this_property": ["r²SCAN+U relaxation in a fixed cell, 9 runs (32 atoms, 120 k-points, spin-polarised): from 3.6 min (1 step) to 14 min (8 steps) on 16 vCPUs, summing to 76 min.", "r²SCAN+U single point with band energies, 3 runs (32 atoms, 120 k-points, bands at 78 k-points, spin-polarised): 2.0 to 2.5 min each on 16 vCPUs (Intel Xeon), summing to 6.7 min.", "Together these used 22 vCPU-hours."]}}